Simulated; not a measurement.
{"formula": "Ta3V8Al", "space_group": "P3m1", "property": "electric field gradients and quadrupole couplings", "method": {"name": "r²SCAN", "program": "dft", "known_error": "In our tests on 74 crystals, 83 quadrupole couplings of various elements lay typically 10% from the measured ones, and within 25% four times in five, though small ones can be far off."}, "notes": ["The gradients are for atoms at rest. Vzz is the tensor's principal value of largest size. A coupling is the size of eQVzz/h, for the isotope's tabulated quadrupole moment Q (Stone, IAEA, INDC(NDS)-0833, 2021). A site's number counts its element's sites in the structure's order.", "Spin–orbit coupling is left out, which can move the gradients at and beside Ta. In our tests it moved some heavy elements' by next to nothing, and Bi's in Bi₂Se₃ by over half."], "caution": "Some of these results are doubtful; see the notes after them.", "structure": {"cell": {"a": 5.006, "c": 8.148}, "sites": [["Ta", "1a", 0, 0, 0], ["Ta", "1a", 0, 0, 0.3721], ["Ta", "1b", "1/3", "2/3", 0.4964], ["V", "1c", "2/3", "1/3", 0.4374], ["V", "1c", "2/3", "1/3", 0.9396], ["V", "3d", 0.4978, 0.5022, 0.1842], ["V", "3d", 0.8371, 0.1629, 0.6845], ["Al", "1b", "1/3", "2/3", 0.8726]], "relaxed_in": "r²SCAN", "starting_structure": "a guess, made by putting other elements into another crystal's structure, and relaxing or resizing it with learned potentials"}, "values": {"sites": {"Ta1": {"Vzz_1e21_V_per_m2": -8.5, "asymmetry": 0.0, "isotope": "181Ta", "quadrupole_coupling_size_MHz": 652, "highest_NQR_line_MHz": 140}, "Ta2": {"Vzz_1e21_V_per_m2": -2.57, "asymmetry": 0.0, "isotope": "181Ta", "quadrupole_coupling_size_MHz": 197, "highest_NQR_line_MHz": 42.1}, "Ta3": {"Vzz_1e21_V_per_m2": 10.0, "asymmetry": 0.0, "isotope": "181Ta", "quadrupole_coupling_size_MHz": 769, "highest_NQR_line_MHz": 165}, "V1": {"Vzz_1e21_V_per_m2": 3.25, "asymmetry": 0.0, "isotope": "51V", "quadrupole_coupling_size_MHz": 4.08, "highest_NQR_line_MHz": 0.874}, "V2": {"Vzz_1e21_V_per_m2": 0.64, "asymmetry": 0.0, "isotope": "51V", "quadrupole_coupling_size_MHz": 0.81, "highest_NQR_line_MHz": 0.174}, "V3": {"Vzz_1e21_V_per_m2": -2.84, "asymmetry": 0.86, "isotope": "51V", "quadrupole_coupling_size_MHz": 3.57, "highest_NQR_line_MHz": 0.703}, "V4": {"Vzz_1e21_V_per_m2": -2.1, "asymmetry": 0.4, "isotope": "51V", "quadrupole_coupling_size_MHz": 2.64, "highest_NQR_line_MHz": 0.557}, "Al": {"Vzz_1e21_V_per_m2": 0.04}}}, "ground_state": {"method": "r²SCAN", "program": "dft", "energy_above_hull_meV_per_atom": 111, "magnetic_order": "none"}, "notes_on_the_results": {"notes": ["By Löwdin's projections, Al's p orbital along the axis of Vzz holds 0.91 electrons, and the two across it 0.93 each on average. These counts move charge from anions to cations, so they compare only between sites with like neighbours, and to about 0.03 electron. In our tests an imbalance of under 0.2 electron followed the gradient poorly.", "At Ta1, Ta2, Ta3, V1, V2, V3 and V4, a coarser mesh of k-points may change the gradient by up to a quarter, or by 0.04 × 10²¹ V/m² where it is small.", "At Al the asymmetry comes out as 0.00, with Vzz along c (towards a neighbouring Ta), and 27Al's coupling and highest NQR line as 0.138 and 0.041 MHz. Only Vzz is given as a value, and it shows only that the gradient is near zero, since in a metal so small a one may be mostly the k-mesh's noise.", "Where the asymmetry is near 1, Vzz's sign and axis say little."]}, "run_times": {"this_property": ["r²SCAN single point with electric field gradients (12 atoms, 1,352 k-points): 35 s on 16 vCPUs (Intel Xeon).", "r²SCAN single point with electric field gradients (12 atoms, 600 k-points): 60 s on 4 vCPUs (Intel Xeon).", "r²SCAN single point (12 atoms, 600 k-points): 1.9 min on 4 vCPUs (Intel Xeon).", "Together these used 21 vCPU-minutes."]}}